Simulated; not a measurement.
{"material": "amorphous Zn₄₂Sn₃₂In₂₆ oxide", "family": "amorphous oxide semiconductors", "design": {"base": "Zn", "second": "In", "second_percent": 26, "third": "Sn", "third_percent": 32, "fourth": null, "fourth_percent": 0}, "nominal_atomic_percent": {"In": 10.61, "O": 59.18, "Sn": 13.06, "Zn": 17.14}, "method": "One cell of this glass, which learned potentials quenched from the melt and DFT then relaxed. One cell's values scatter about the glass's. Springs kept the hot anions from pairing. So fast a quench leaves more disorder than a real glass has, and the composition may really crystallise or unmix. VASP then calculated the cells in r²SCAN+rVV10 at one k-point, without spin. A cell counts as relaxed if no force is over 0.15 eV/Å. A learned potential proposes how the ions follow a strain or a field, and directions in which it slides are pinned. That can leave one cell's modulus a fifth too high. The moduli are Voigt's averages, an upper bound. Neighbours are counted within 1.32 times the cation's usual distance to its three nearest anions, and their means are over the cations. The mean bond length averages each kind of bond's median. The formation energy is from the elements' crystals and molecules, whose runs had their own cutoff and k-meshes, with no correction. The electrons' responses are plain r²SCAN's. The spectrum is of independent electrons on a finer mesh, with the empty bands raised by HSE06's shift. Tauc's line is fitted where α is 30,000 to 200,000 per cm, and no gap is given where it ends well below the cells' lowest transitions. The index is at 633 nm, from ε∞ in a finite field, with that spectrum's dispersion.", "check_against_measurements": {"summary": "Against measurements on dense films and bulk glasses of oxides and oxynitrides, this method's mean error, and its root-mean-square error in a change, were: density 1% low and 5% (45 cases); Young's modulus 18% low and 21% (29 cases); index 1% high and 3% (34 cases); dielectric constant κ 3% low and 37% (76 cases); Tauc gap 13% low and 23% (31 cases, and 1 with no value). Over amorphous materials of all sorts, they were 1% high and 2% for 50 bond lengths, and 1% high and 13% for 53 coordination numbers. No formation energy or thermal conductivity was compared.", "properties": {"density": {"bar": "met", "least_change_taken_as_resolved": "12%"}, "Young's modulus": {"bar": "missed, with an error in a change of 21% (23% among films), against a bar of 11% and 64% for predicting no change", "least_change_taken_as_resolved": "26%"}, "refractive index": {"bar": "missed, with an error in a change of 4.1% among films, against a bar of 3.5% and 19% for predicting no change", "least_change_taken_as_resolved": "7%"}, "dielectric constant κ": {"bar": "missed, with an error in a change of 37% (45% among films), against a bar of 15% and 90% for predicting no change", "least_change_taken_as_resolved": "57%"}, "mean bond length": {"bar": "missed, with an error in a change of 2.7% among films, against a bar of 2% and 22% for predicting no change", "least_change_taken_as_resolved": "4%"}, "mean coordination number": {"bar": "missed, with an error in a change of 13% (15% among films), against a bar of 10% and 69% for predicting no change", "least_change_taken_as_resolved": "17%"}}}, "atoms_in_the_cell": {"In": 10, "O": 58, "Sn": 13, "Zn": 17}, "density_g_per_cm3": 6.227, "youngs_modulus_gpa": 91.781, "mean_coordination": 5.0, "mean_bond_length_angstrom": 2.056, "formation_energy_ev_per_atom": -1.68, "bulk_modulus_gpa": 96.99, "shear_modulus_gpa": 34.188, "failures": [], "structure_from_the_learned_potential": {"cubic_cell_side_angstrom": 10.814, "positions_angstrom": {"In": [[8.465, 4.433, 2.772], [0.899, 5.043, 0.459], [4.943, 9.732, 2.329], [6.644, 9.945, 10.224], [2.438, 2.679, 9.284], [3.178, 2.084, 1.301], [9.109, 7.644, 1.103], [10.363, 10.205, 4.661], [4.644, 0.699, 7.89], [3.13, 6.2, 8.611]], "O": [[2.62, 0.926, 10.455], [1.302, 3.041, 0.864], [7.29, 8.63, 8.594], [3.622, 0.558, 5.998], [1.375, 9.346, 3.851], [8.993, 1.219, 4.97], [3.14, 9.219, 1.352], [0.214, 8.459, 1.367], [10.339, 6.435, 10.398], [7.924, 9.286, 5.729], [7.992, 3.689, 4.733], [9.609, 4.249, 0.864], [10.182, 7.993, 4.864], [5.942, 8.542, 0.809], [7.149, 1.148, 9.727], [3.137, 5.031, 6.958], [1.625, 6.049, 2.18], [5.275, 6.453, 9.109], [8.668, 9.463, 0.16], [4.374, 6.097, 1.379], [7.709, 2.794, 7.27], [0.951, 9.639, 6.494], [6.648, 3.975, 1.969], [10.361, 3.443, 3.127], [4.792, 2.91, 0.338], [1.631, 3.58, 5.168], [7.295, 3.672, 9.943], [0.293, 0.498, 1.916], [4.308, 5.516, 4.252], [3.593, 0.666, 2.782], [6.174, 4.993, 7.09], [6.406, 0.318, 6.781], [7.694, 6.529, 5.722], [8.891, 9.52, 3.128], [6.232, 0.316, 1.313], [6.31, 0.473, 4.103], [8.351, 1.893, 1.817], [0.786, 9.65, 9.564], [6.346, 8.289, 3.731], [1.41, 1.757, 7.786], [3.364, 3.478, 2.905], [7.691, 6.334, 0.189], [10.172, 4.275, 6.207], [5.35, 2.786, 5.263], [10.034, 1.261, 10.439], [4.165, 9.22, 4.37], [5.286, 8.013, 6.439], [8.343, 5.932, 8.163], [0.788, 1.115, 4.862], [1.069, 6.691, 7.779], [2.297, 4.672, 9.791], [4.701, 10.037, 9.261], [4.335, 2.678, 8.234], [9.907, 3.627, 8.971], [8.796, 6.511, 2.851], [2.608, 7.624, 10.029], [1.482, 6.394, 4.843], [9.456, 0.41, 7.849]], "Sn": [[5.958, 9.666, 5.355], [6.644, 2.324, 0.66], [8.846, 5.038, 9.905], [8.824, 1.968, 8.892], [6.624, 7.022, 7.582], [2.357, 4.943, 3.826], [5.766, 6.708, 0.19], [10.514, 10.192, 0.334], [8.22, 4.712, 6.495], [7.136, 1.874, 5.472], [10.316, 2.316, 1.367], [8.277, 7.864, 4.29], [10.433, 2.711, 4.959]], "Zn": [[4.335, 1.561, 4.261], [3.0, 9.774, 10.214], [1.181, 5.075, 6.572], [4.645, 4.421, 5.992], [0.685, 7.597, 3.321], [1.965, 10.387, 2.418], [2.194, 1.889, 6.058], [8.164, 9.93, 7.515], [5.93, 3.646, 8.563], [4.94, 4.548, 2.476], [2.797, 7.328, 1.145], [2.53, 9.861, 5.327], [0.646, 7.735, 6.268], [4.733, 7.299, 4.596], [0.588, 0.023, 7.972], [7.783, 0.156, 2.612], [0.685, 7.699, 9.399]]}}, "structure_relaxed_by_dft": {"cubic_cell_side_angstrom": 10.805, "positions_angstrom": {"In": [[8.456, 4.43, 2.777], [0.899, 5.042, 0.455], [4.941, 9.729, 2.328], [6.653, 9.931, 10.215], [2.438, 2.695, 9.263], [3.163, 2.071, 1.298], [9.107, 7.639, 1.104], [10.353, 10.191, 4.658], [4.666, 0.699, 7.901], [3.127, 6.208, 8.599]], "O": [[2.61, 0.928, 10.425], [1.304, 3.043, 0.875], [7.293, 8.63, 8.577], [3.644, 0.548, 6.007], [1.366, 9.328, 3.849], [8.999, 1.223, 4.965], [3.146, 9.216, 1.348], [0.228, 8.458, 1.354], [10.327, 6.438, 10.391], [7.908, 9.286, 5.712], [7.939, 3.701, 4.72], [9.604, 4.252, 0.872], [10.166, 7.981, 4.86], [5.936, 8.533, 0.812], [7.139, 1.146, 9.702], [3.126, 5.016, 6.966], [1.62, 6.038, 2.18], [5.272, 6.456, 9.104], [8.665, 9.456, 0.157], [4.363, 6.079, 1.382], [7.709, 2.796, 7.257], [0.939, 9.622, 6.493], [6.642, 3.963, 1.966], [10.351, 3.432, 3.143], [4.778, 2.9, 0.335], [1.639, 3.562, 5.169], [7.294, 3.672, 9.94], [0.286, 0.503, 1.927], [4.297, 5.504, 4.239], [3.59, 0.653, 2.773], [6.16, 4.995, 7.086], [6.418, 0.325, 6.778], [7.691, 6.531, 5.717], [8.892, 9.511, 3.117], [6.224, 0.325, 1.306], [6.311, 0.477, 4.089], [8.345, 1.892, 1.814], [0.79, 9.654, 9.55], [6.334, 8.281, 3.721], [1.385, 1.79, 7.765], [3.357, 3.447, 2.916], [7.682, 6.329, 0.199], [10.151, 4.267, 6.191], [5.336, 2.774, 5.261], [10.011, 1.271, 10.438], [4.153, 9.209, 4.367], [5.278, 8.004, 6.43], [8.332, 5.916, 8.159], [0.817, 1.09, 4.845], [1.063, 6.685, 7.782], [2.303, 4.683, 9.786], [4.71, 10.017, 9.261], [4.336, 2.674, 8.23], [9.913, 3.631, 8.968], [8.784, 6.504, 2.847], [2.614, 7.627, 10.021], [1.475, 6.373, 4.851], [9.465, 0.425, 7.827]], "Sn": [[5.939, 9.667, 5.354], [6.636, 2.319, 0.65], [8.845, 5.042, 9.901], [8.82, 1.975, 8.877], [6.622, 7.02, 7.575], [2.349, 4.928, 3.823], [5.756, 6.696, 0.2], [10.511, 10.195, 0.33], [8.201, 4.711, 6.481], [7.132, 1.875, 5.458], [10.309, 2.321, 1.372], [8.262, 7.86, 4.283], [10.459, 2.69, 4.97]], "Zn": [[4.321, 1.569, 4.241], [2.996, 9.759, 10.197], [1.166, 5.058, 6.589], [4.629, 4.402, 5.996], [0.69, 7.576, 3.328], [1.955, 10.366, 2.416], [2.228, 1.884, 6.056], [8.158, 9.946, 7.493], [5.916, 3.666, 8.568], [4.934, 4.522, 2.485], [2.792, 7.331, 1.155], [2.521, 9.862, 5.328], [0.642, 7.717, 6.262], [4.721, 7.285, 4.587], [0.605, 0.036, 7.958], [7.786, 0.156, 2.602], [0.682, 7.705, 9.397]]}}, "run_times": ["melt and quench on the learned potential PET-MAD-S 1.6 (with VASP's single points, to correct its pressure), 6 runs (98 to 103 atoms): 2,925 to 6,358 s each on 16 vCPUs (AMD EPYC).", "r²SCAN+rVV10 relaxation in VASP, 6 runs (98 to 103 atoms): 680 to 3,111 s each on 16 vCPUs (AMD EPYC, Intel Xeon).", "r²SCAN response to a field in VASP, 4 runs (98 to 103 atoms): 1,558 to 3,549 s each on 16 vCPUs (AMD EPYC, Intel Xeon).", "r²SCAN+rVV10 force constants in VASP, 4 runs (98 to 103 atoms): 1,378 to 2,997 s each on 16 vCPUs (AMD EPYC, Intel Xeon).", "r²SCAN+rVV10 elastic constants in VASP, 6 runs (98 to 103 atoms): 2,360 to 4,194 s each on 16 vCPUs (AMD EPYC).", "HSE06 levels in VASP, 4 runs (98 to 103 atoms): 329 to 411 s each on 16 vCPUs (AMD EPYC, Intel Xeon).", "r²SCAN optical spectrum in VASP, 4 runs (98 to 103 atoms): 1,666 to 3,526 s each on 16 vCPUs (AMD EPYC)."]}